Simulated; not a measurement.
{"series": "Selective deposition: SiHCl₃ [trichlorosilane] on each surface", "what_changes": "the surface", "about": "These values are gathered from the members' own records, and the series may have further members that aren't given here. A pair of members is compared in the methods that have both. The methods disagree on it if two put it in opposite orders, each by more than any stated margin, and it's otherwise too close to tell if one is within that margin. Signs are counted likewise. A percentage is null where the mean size is within the margin. Agreement between methods doesn't show that they're right.", "quantities": [{"quantity": "the whole molecule's adsorption energy, in eV", "methods_and_checks": ["Plane-wave PAW DFT on slabs in the DFT code. Learned potentials proposed the structures, r²SCAN+rVV10 converged them, and any other method is a single point on those. Energies have no zero-point terms. The fastest of the searched reactions is taken for each member, by transition-state theory at 250 °C and 10 Pa, so its sort can change along the series. No rate can exceed the gas's collisions with a site. A star marks what is bound to the surface, and an amorphous face is one small patch, whose sites may not be typical. A product can fall back until its by-product leaves, or until a further step uses it up, which is assumed to take a second. An H atom that splits off an arriving molecule on a metal is assumed not to return. This method's transition states missed our check against measurements: r²SCAN+rVV10 put 18 of 19, mostly of small molecules on silicon and metals, lower against the gas than experiments do, and was off by 0.38 eV on average (76% of their mean size, or 3.7 decades in a rate at 250 °C), and rev-vdW-DF2 by 0.30 eV (59%). A second check judged r²SCAN+rVV10's mean errors by pass marks that we fixed beforehand. Its measurements are mostly of small molecules, and its desorptions mostly of weakly bound ones, near 200 K. The 55 free-energy barriers to desorption from metals were 22% off, mostly too high, which passes, but is no better than guessing one value for all (rev-vdW-DF2 was 30% off, mostly too low, and misses). Without Au and Ag r²SCAN+rVV10's error is 32%, which would miss. The 31 on bare oxides and graphite were 18% off, which passes (rev-vdW-DF2 was 29% off, and misses). The 20 prefactors of desorption were 1.5 decades off, mostly too high, which only just passes, but is no better than guessing one value for all. The 16 free-energy barriers to a first reaction on metals were 26% off, mostly too low, which misses (rev-vdW-DF2 was 26% off, mostly too low, and misses). The 14 free-energy barriers to a layer's decomposition on metals were 51% off, mostly too high, which misses, and is no better than guessing one value for all (rev-vdW-DF2 was 50% off, and misses). The worst was four times too high, in a perfect layer that left its fragments no free site, and 3 more layers gave no value. The 10 chances that a precursor reacts at a collision were 4.2 decades off, too high in 8, which misses, and is no better than guessing one value for all (rev-vdW-DF2 was 4.0 decades off, too high in 8, and misses). About half of those references are our estimates from the dose that saturates a face, whereas the calculation is for its best site. The 12 chances that H₂ or CH₄ reacts at a collision with a metal were 1.6 decades off, too high in 12, which passes (rev-vdW-DF2 was 1.0 decades off, too high in 10, and passes). The 43 full layers' densities were 27% off, which misses. On metals the outcome was right for 42 of 43 molecules that react on heating, and 18 of 27 that leave whole, which misses. Another 5 of its slowest cases hadn't ended. No rate was checked for a precursor of Mo, Ru or Hf, on a native oxide, or for any precursor on a layer. These are calculated steps on ideal slabs, and no forecast of whether or where a film grows, even where the methods agree. A rule that we built on such steps called 22 of 50 published cases of selective deposition rightly (44%), where always saying “no selectivity” gets 25."], "members": [{"member": "Ge(100)-(2×1), with one H on each dimer atom", "note": "Our H-terminated Ge(100) is taken to keep all its H, but a dimer's loss of H₂ costs only 1.3 eV on average in r²SCAN+rVV10. So a hot face has some bare dimers, whose reactions are left out, and can outweigh those that are given.", "r²SCAN+rVV10": -0.32, "rev-vdW-DF2": -0.27, "optB88-vdW": -0.4, "HSE06-D3(BJ)": -0.47, "ωB97M-V": -0.42}, {"member": "Si(100)-(2×1), with one Cl on each dimer atom", "r²SCAN+rVV10": -0.27, "rev-vdW-DF2": -0.25, "optB88-vdW": -0.38, "HSE06-D3(BJ)": -0.33, "ωB97M-V": -0.3}, {"member": "Si(100)-(2×1), with one H on each dimer atom", "note": "Our H-terminated Si(100) is taken to keep all its H, but a dimer's loss of H₂ costs only 2.2 eV on average in r²SCAN+rVV10. So a hot face has some bare dimers, whose reactions are left out, and can outweigh those that are given.", "r²SCAN+rVV10": -0.3, "rev-vdW-DF2": -0.31, "optB88-vdW": -0.42, "HSE06-D3(BJ)": -0.46, "ωB97M-V": -0.38}, {"member": "Si(110), with one H on each top Si atom", "r²SCAN+rVV10": -0.29, "rev-vdW-DF2": -0.29, "optB88-vdW": -0.41, "HSE06-D3(BJ)": -0.4, "ωB97M-V": -0.36}, {"member": "Si₀.₅Ge₀.₅(100)-(2×1), with one Cl on each dimer atom", "r²SCAN+rVV10": -0.28, "rev-vdW-DF2": -0.25, "optB88-vdW": -0.37, "HSE06-D3(BJ)": -0.36, "ωB97M-V": -0.32}, {"member": "Si₀.₅Ge₀.₅(100)-(2×1), with one H on each dimer atom", "note": "Our H-terminated SiGe(100) is taken to keep all its H, but a dimer's loss of H₂ costs only 1.7 eV on average in r²SCAN+rVV10. So a hot face has some bare dimers, whose reactions are left out, and can outweigh those that are given.", "r²SCAN+rVV10": -0.31, "rev-vdW-DF2": -0.31, "optB88-vdW": -0.42, "HSE06-D3(BJ)": -0.48, "ωB97M-V": -0.4}, {"member": "amorphous SiO₂ with 4.1 OH per nm²", "r²SCAN+rVV10": -0.62, "rev-vdW-DF2": -0.58, "optB88-vdW": -0.82, "HSE06-D3(BJ)": -0.78, "ωB97M-V": -0.68}, {"member": "amorphous Si₂N₂O with 1.7 NH₂, 3.4 OH and 3.4 NH per nm²", "note": "One of the face's protons moved to, or well towards, another atom under the bound molecule. The binding includes that, and no barrier to it was searched for.", "r²SCAN+rVV10": -0.54, "rev-vdW-DF2": -0.46, "optB88-vdW": -0.6, "HSE06-D3(BJ)": -0.67, "ωB97M-V": -0.5}, {"member": "amorphous Si₃N₄ with 4.3 NH₂ and 4.3 NH per nm²", "note": "One of the face's protons moved to, or well towards, another atom under the bound molecule. The binding includes that, and no barrier to it was searched for.", "r²SCAN+rVV10": -0.93, "rev-vdW-DF2": -0.86, "optB88-vdW": -0.98, "HSE06-D3(BJ)": -1.15, "ωB97M-V": -0.95}, {"member": "bare Ge(100), with buckled dimers (p(2×2))", "note": "Scissions were searched for within a row of dimers. One across the trough between two rows is given only if a pose fell that way, and its top might be lower, as one molecule's was by 0.25 eV.", "r²SCAN+rVV10": -0.48, "rev-vdW-DF2": -0.4, "optB88-vdW": -0.52, "HSE06-D3(BJ)": -0.68}, {"member": "bare Si(100), with buckled dimers (p(2×2))", "note": "Scissions were searched for within a row of dimers. One across the trough between two rows is given only if a pose fell that way, and its top might be lower, as one molecule's was by 0.25 eV.", "r²SCAN+rVV10": -0.42, "rev-vdW-DF2": -0.43, "optB88-vdW": -0.54, "HSE06-D3(BJ)": -0.61}, {"member": "bare Si₀.₅Ge₀.₅(100), with buckled dimers (p(2×2))", "note": "Scissions were searched for within a row of dimers. One across the trough between two rows is given only if a pose fell that way, and its top might be lower, as one molecule's was by 0.25 eV.", "r²SCAN+rVV10": -0.45, "rev-vdW-DF2": -0.4, "optB88-vdW": -0.51, "HSE06-D3(BJ)": -0.67}, {"member": "dried amorphous SiO₂, with strained, exposed Si and 1.4 free OH per nm²", "r²SCAN+rVV10": -0.57, "rev-vdW-DF2": -0.51, "optB88-vdW": -0.74, "HSE06-D3(BJ)": -0.72, "ωB97M-V": -0.63}, {"member": "methylated amorphous SiO₂ (a model of SiOCH), with 2.8 Si–CH₃ and 1.4 OH per nm²", "r²SCAN+rVV10": -0.5, "rev-vdW-DF2": -0.46, "optB88-vdW": -0.65, "HSE06-D3(BJ)": -0.63, "ωB97M-V": -0.54}]}, {"quantity": "the energy of the fastest reaction's top, from the reactants, in eV"}, {"quantity": "the fastest reaction's barrier from the bound molecule, in eV", "methods_and_checks": ["Plane-wave PAW DFT on slabs in the DFT code. Learned potentials proposed the structures, r²SCAN+rVV10 converged them, and any other method is a single point on those. Energies have no zero-point terms. The fastest of the searched reactions is taken for each member, by transition-state theory at 250 °C and 10 Pa, so its sort can change along the series. No rate can exceed the gas's collisions with a site. A star marks what is bound to the surface, and an amorphous face is one small patch, whose sites may not be typical. A product can fall back until its by-product leaves, or until a further step uses it up, which is assumed to take a second. An H atom that splits off an arriving molecule on a metal is assumed not to return. This method's transition states missed our check against measurements: r²SCAN+rVV10 put 18 of 19, mostly of small molecules on silicon and metals, lower against the gas than experiments do, and was off by 0.38 eV on average (76% of their mean size, or 3.7 decades in a rate at 250 °C), and rev-vdW-DF2 by 0.30 eV (59%). A second check judged r²SCAN+rVV10's mean errors by pass marks that we fixed beforehand. Its measurements are mostly of small molecules, and its desorptions mostly of weakly bound ones, near 200 K. The 55 free-energy barriers to desorption from metals were 22% off, mostly too high, which passes, but is no better than guessing one value for all (rev-vdW-DF2 was 30% off, mostly too low, and misses). Without Au and Ag r²SCAN+rVV10's error is 32%, which would miss. The 31 on bare oxides and graphite were 18% off, which passes (rev-vdW-DF2 was 29% off, and misses). The 20 prefactors of desorption were 1.5 decades off, mostly too high, which only just passes, but is no better than guessing one value for all. The 16 free-energy barriers to a first reaction on metals were 26% off, mostly too low, which misses (rev-vdW-DF2 was 26% off, mostly too low, and misses). The 14 free-energy barriers to a layer's decomposition on metals were 51% off, mostly too high, which misses, and is no better than guessing one value for all (rev-vdW-DF2 was 50% off, and misses). The worst was four times too high, in a perfect layer that left its fragments no free site, and 3 more layers gave no value. The 10 chances that a precursor reacts at a collision were 4.2 decades off, too high in 8, which misses, and is no better than guessing one value for all (rev-vdW-DF2 was 4.0 decades off, too high in 8, and misses). About half of those references are our estimates from the dose that saturates a face, whereas the calculation is for its best site. The 12 chances that H₂ or CH₄ reacts at a collision with a metal were 1.6 decades off, too high in 12, which passes (rev-vdW-DF2 was 1.0 decades off, too high in 10, and passes). The 43 full layers' densities were 27% off, which misses. On metals the outcome was right for 42 of 43 molecules that react on heating, and 18 of 27 that leave whole, which misses. Another 5 of its slowest cases hadn't ended. No rate was checked for a precursor of Mo, Ru or Hf, on a native oxide, or for any precursor on a layer. These are calculated steps on ideal slabs, and no forecast of whether or where a film grows, even where the methods agree. A rule that we built on such steps called 22 of 50 published cases of selective deposition rightly (44%), where always saying “no selectivity” gets 25."], "members": [{"member": "Ge(100)-(2×1), with one H on each dimer atom", "note": "Ge–H* + SiHCl₃ → Ge–Cl* + SiH₂Cl₂. Our H-terminated Ge(100) is taken to keep all its H, but a dimer's loss of H₂ costs only 1.3 eV on average in r²SCAN+rVV10. So a hot face has some bare dimers, whose reactions are left out, and can outweigh those that are given.", "r²SCAN+rVV10": 1.4, "rev-vdW-DF2": 1.2, "optB88-vdW": 1.19, "HSE06-D3(BJ)": 1.37}, {"member": "Si(100)-(2×1), with one Cl on each dimer atom", "note": "Cl* + SiHCl₃ → H* + SiCl₄.", "r²SCAN+rVV10": 1.94, "rev-vdW-DF2": 1.86, "optB88-vdW": 1.9, "HSE06-D3(BJ)": 1.9, "ωB97M-V": 2.07}, {"member": "Si(100)-(2×1), with one H on each dimer atom", "note": "Si–H* + SiHCl₃ → Si–Cl* + SiH₂Cl₂. Our H-terminated Si(100) is taken to keep all its H, but a dimer's loss of H₂ costs only 2.2 eV on average in r²SCAN+rVV10. So a hot face has some bare dimers, whose reactions are left out, and can outweigh those that are given.", "r²SCAN+rVV10": 1.57, "rev-vdW-DF2": 1.45, "optB88-vdW": 1.48, "HSE06-D3(BJ)": 1.55, "ωB97M-V": 1.73}, {"member": "Si(110), with one H on each top Si atom", "note": "Si–H* + SiHCl₃ → Si–Cl* + SiH₂Cl₂.", "r²SCAN+rVV10": 1.91, "rev-vdW-DF2": 1.78, "optB88-vdW": 1.84, "HSE06-D3(BJ)": 1.87, "ωB97M-V": 2.1}, {"member": "Si₀.₅Ge₀.₅(100)-(2×1), with one Cl on each dimer atom", "note": "Cl* + SiHCl₃ → H* + SiCl₄.", "r²SCAN+rVV10": 1.75, "rev-vdW-DF2": 1.66, "optB88-vdW": 1.68, "HSE06-D3(BJ)": 1.75, "ωB97M-V": 1.94}, {"member": "Si₀.₅Ge₀.₅(100)-(2×1), with one H on each dimer atom", "note": "Ge–H* + SiHCl₃ → Ge–Cl* + SiH₂Cl₂. Our H-terminated SiGe(100) is taken to keep all its H, but a dimer's loss of H₂ costs only 1.7 eV on average in r²SCAN+rVV10. So a hot face has some bare dimers, whose reactions are left out, and can outweigh those that are given.", "r²SCAN+rVV10": 1.42, "rev-vdW-DF2": 1.23, "optB88-vdW": 1.21, "HSE06-D3(BJ)": 1.4, "ωB97M-V": 1.57}, {"member": "amorphous SiO₂ with 4.1 OH per nm²", "note": "O–H* + SiHCl₃ → O–SiHCl₂* + HCl. Its top is that of an earlier step, on the one way that DFT traced back from its path's start, and another way might be lower.", "r²SCAN+rVV10": 0.83, "rev-vdW-DF2": 0.89, "optB88-vdW": 0.99, "HSE06-D3(BJ)": 0.97, "ωB97M-V": 0.92}, {"member": "amorphous Si₂N₂O with 1.7 NH₂, 3.4 OH and 3.4 NH per nm²", "note": "O–H* + SiHCl₃ → O–SiHCl₂* + HCl. The bound molecule, or a like form of it, lies on its path, past a saddle at -0.21 eV in r²SCAN+rVV10. That saddle counts in the rate from the gas and in desorption, though another way in might be lower. The top that is given is the highest after it, and its vibrations are estimated. At its path's end the HCl has given its proton to another atom, so its desorption energy includes its forming again. One of the face's protons moved to, or well towards, another atom under the bound molecule. The binding includes that, and no barrier to it was searched for.", "r²SCAN+rVV10": 0.19, "rev-vdW-DF2": 0.16, "optB88-vdW": 0.18, "HSE06-D3(BJ)": 0.19, "ωB97M-V": 0.25}, {"member": "amorphous Si₃N₄ with 4.3 NH₂ and 4.3 NH per nm²", "note": "N–H* + SiHCl₃ → N–SiHCl₂* + HCl. Its path starts from a form in which the molecule has made a five-fold adduct. The one way there that DFT traced has a saddle above the rest of its path, at about -0.21 eV in r²SCAN+rVV10. The bound molecule lies behind that too, so it counts in the rate from the gas, but not in the barrier from there. Another way might be lower. The bound molecule, or a like form of it, lies on its path, past a saddle at -0.39 eV in r²SCAN+rVV10. The top that is given is the highest after it, and its vibrations are estimated. At its path's end the HCl has given its proton to another atom, so its desorption energy includes its forming again. In r²SCAN+rVV10 its products lie 0.81 eV above that top, which can matter more to its rate. One of the face's protons moved to, or well towards, another atom under the bound molecule. The binding includes that, and no barrier to it was searched for.", "r²SCAN+rVV10": 0.03, "rev-vdW-DF2": 0.05, "optB88-vdW": 0.04, "HSE06-D3(BJ)": 0.05, "ωB97M-V": -0.01}, {"member": "bare Ge(100), with buckled dimers (p(2×2))", "note": "SiHCl₃ → SiHCl₂* + Cl*. Scissions were searched for within a row of dimers. One across the trough between two rows is given only if a pose fell that way, and its top might be lower, as one molecule's was by 0.25 eV.", "r²SCAN+rVV10": 0.44, "rev-vdW-DF2": 0.42, "optB88-vdW": 0.46, "HSE06-D3(BJ)": 0.49}, {"member": "bare Si(100), with buckled dimers (p(2×2))", "note": "SiHCl₃ → SiHCl₂* + Cl*. Scissions were searched for within a row of dimers. One across the trough between two rows is given only if a pose fell that way, and its top might be lower, as one molecule's was by 0.25 eV.", "r²SCAN+rVV10": 0.16, "rev-vdW-DF2": 0.2, "optB88-vdW": 0.24, "HSE06-D3(BJ)": 0.17}, {"member": "bare Si₀.₅Ge₀.₅(100), with buckled dimers (p(2×2))", "note": "SiHCl₃ → SiHCl₂* + Cl*. Scissions were searched for within a row of dimers. One across the trough between two rows is given only if a pose fell that way, and its top might be lower, as one molecule's was by 0.25 eV.", "r²SCAN+rVV10": 0.29, "rev-vdW-DF2": 0.35, "optB88-vdW": 0.4, "HSE06-D3(BJ)": 0.37}, {"member": "dried amorphous SiO₂, with strained, exposed Si and 1.4 free OH per nm²", "note": "SiHCl₃ → SiHCl₂* + Cl*, opening one of the face's Si–O bonds.", "r²SCAN+rVV10": 0.34, "rev-vdW-DF2": 0.33, "optB88-vdW": 0.44, "HSE06-D3(BJ)": 0.41, "ωB97M-V": 0.39}, {"member": "methylated amorphous SiO₂ (a model of SiOCH), with 2.8 Si–CH₃ and 1.4 OH per nm²", "note": "O–H* + SiHCl₃ → O–SiHCl₂* + HCl. A stretch of its way has no located saddle, and a higher one may lie there. ", "optB88-vdW": 0.96, "HSE06-D3(BJ)": 0.96, "ωB97M-V": 0.97}]}, {"quantity": "the fastest reaction's effective free-energy barrier G at 250 °C and 10 Pa, in eV, such that its rate for a site is (kT/h) exp(−G/kT)"}]}